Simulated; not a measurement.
{"formula": "CeOs4B4", "space_group": "P4_2/n", "property": "lattice thermal conductivity", "of": {"temperature_K": 300}, "method": {"name": "the phonons' Boltzmann equation with three-phonon, four-phonon and isotope scattering but none by electrons or spins, and wave-like tunnelling between branches, on forces from r²SCAN", "program": "The DFT code, phono3py 4.13 and FourPhonon 1.3, with our own scripts for the force constants", "known_error": "In our test of r²SCAN near 300 K on 44 crystals that are bonded in three dimensions, it lay typically 13% above single crystals' measured values and 50% above polycrystals', and one in ten was off by a factor of 2. None of those was a metal or a magnet, or held hydrogen."}, "notes": ["The conductivity is a mean over directions, for the perfect lattice as it is at 0 K, whether or not that survives to this temperature.", "The force constants were fitted to the forces in 40 randomly displaced supercells, without the long-range forces of Born charges, which need a gap.", "The forces are those of the antiferromagnetic state that was calculated, at 0 K. Heat that the spins carry is left out, and so is their scattering of phonons. That scattering would lower the lattice's part, above all where the spins are disordered.", "In r²SCAN the crystal has no gap, or one of under 0.1 eV. Heat that electrons carry, which is most of a good metal's, is left out, and so is their scattering of phonons. In our test, InAs, InSb and black phosphorus, whose calculated gaps are under 0.1 eV, came within 13% of their measured conductivities. Cu, TiC and θ-TaN came within 15% of the lattice's part in published calculations that have that scattering, but W was 4 times as high. Al was about 2 to 3.5 times as high as published even without it. TiN, HfN, TaC and NbC, which were checked for their high values, were 4 to 9 times as high as published lattice parts.", "The strongest bonds set the cubic forces' share, which says little of a loosely held atom.", "The carriers' medians are weighted by the heat that each mode carries, and that of the free path needn't be the product of the other two. These medians follow whichever modes still carry the heat, so more scattering can raise them.", "Branches are counted from the lowest at each wavevector.", "The phonons' mesh has 539 wavevectors, and a listed mode's share of the heat is that of all its equivalent wavevectors together. The modes nearest Γ also stand for the longer waves that the mesh misses, so their shares, and those of the lowest frequencies, depend on the mesh.", "Tunnelling between branches is in the conductivity, and is left out of the shares of the heat and of the medians.", "The grains' walls are taken to scatter every phonon. The values by axis within one grain include tunnelling.", "The crystal is taken as perfectly ordered, and any mixing of its elements on one kind of site, as in a solid solution, would usually lower the conductivity, and greatly if their masses differ widely.", "The heat capacity and the diffusivity too are the vibrations' alone.", "The supercells' electrons are smeared by 0.2 eV, which weakens any anomaly that comes from the Fermi surface.", "Wavevectors q are in the reciprocal axes of the conventional cell.", "The values leave out spin–orbit coupling.", "The remaining notes are on the crystal's structure and ground state.", "r²SCAN leaves the 4f electron of trivalent Ce at the Fermi level, which can make an insulator a metal. A partly filled 4f shell has several states in r²SCAN, and a calculation can end in one that is up to 0.1 eV per atom above the lowest.", "In our tests on intermetallic compounds and pnictides of trivalent Ce, HSE06 closed so narrow a gap in about half, and widened it in most others. So the gap in r²SCAN can be too wide as well as too narrow, and the crystal may be a metal.", "r²SCAN can choose the wrong magnetic order, or give one to a crystal that really has none."], "caution": "Some of these results are doubtful; see the notes after them.", "values": {"conductivity_W_per_m_K": 16, "conductivity_by_axis_W_per_m_K": {"a": 12, "b": 12, "c": 24}, "isotopically_pure_conductivity_W_per_m_K": 17, "conductivity_in_100_nm_grains_W_per_m_K": 8.7, "conductivity_by_axis_within_one_100_nm_grain_W_per_m_K": {"a": 6.1, "b": 6.1, "c": 14}, "frequency_below_which_heat_is_carried_in_100_nm_grains_cm-1": {"50%": 89, "90%": 175}, "percent_of_heat_by_the_lowest_three_branches_in_100_nm_grains": 41, "lattice_thermal_diffusivity_mm2_per_s": 6.4, "isochoric_heat_capacity_MJ_per_m3_K": 2.55, "heat_carriers": {"median_free_path_nm": 71, "median_speed_km_per_s": 2.4, "median_lifetime_ps": 30, "percent_of_heat_capacity_that_carries_half_the_heat": 1.5}, "frequency_below_which_heat_is_carried_cm-1": {"50%": 72, "90%": 154}, "percent_of_heat_by_frequency_cm-1": {"0 to 40": 22, "40 to 60": 19, "60 to 80": 16, "80 to 100": 19, "100 to 120": 8, "120 to 140": 4, "140 to 160": 3, "160 to 180": 4, "over 180": 5}, "percent_of_heat_by_branch": {"1": 20, "2": 18, "3": 19, "4": 4, "5": 8, "6": 8, "7 to 54": 23}, "modes_that_carry_the_most_heat": [{"branch": 3, "at": "q = (1/7, 0, 0)", "equivalent_wavevectors": 4, "frequency_cm-1": 32, "speed_km_per_s": 4.9, "lifetime_ps": 150, "percent_of_heat": 5.1}, {"branch": 3, "at": "q = (1/7, 0, 1/11)", "equivalent_wavevectors": 8, "frequency_cm-1": 55, "speed_km_per_s": 4.6, "lifetime_ps": 50, "percent_of_heat": 3.0}, {"branch": 3, "at": "q = (0, 0, 1/11)", "equivalent_wavevectors": 2, "frequency_cm-1": 45, "speed_km_per_s": 5.5, "lifetime_ps": 110, "percent_of_heat": 2.9}, {"branch": 2, "at": "q = (1/7, 0, 0)", "equivalent_wavevectors": 4, "frequency_cm-1": 21, "speed_km_per_s": 3.6, "lifetime_ps": 130, "percent_of_heat": 2.4}, {"branch": 1, "at": "q = (1/7, 0, 0)", "equivalent_wavevectors": 4, "frequency_cm-1": 20, "speed_km_per_s": 3.2, "lifetime_ps": 160, "percent_of_heat": 2.3}, {"branch": 1, "at": "q = (1/7, 0, 1/11)", "equivalent_wavevectors": 8, "frequency_cm-1": 29, "speed_km_per_s": 2.9, "lifetime_ps": 86, "percent_of_heat": 2.0}, {"branch": 3, "at": "q = (1/7, 1/7, 0)", "equivalent_wavevectors": 4, "frequency_cm-1": 50, "speed_km_per_s": 5.2, "lifetime_ps": 58, "percent_of_heat": 2.0}, {"branch": 2, "at": "q = (1/7, 0, 1/11)", "equivalent_wavevectors": 8, "frequency_cm-1": 32, "speed_km_per_s": 3.2, "lifetime_ps": 68, "percent_of_heat": 1.9}], "heat_capacity_weighted_anharmonic_linewidth_percent_of_frequency": 0.72, "cubic_forces_at_classical_thermal_displacements_percent_of_harmonic": 13, "four_phonon_percent_of_heat_carrying_phonons_scattering": 3, "tunnelling_percent_of_conductivity": 1}, "structure": {"origin_choice": 2, "cell": {"a": 7.551, "c": 3.998}, "sites": [["Ce", "2a", 0.25, 0.25, 0.25], ["Os", "8g", 0.1056, 0.6418, 0.1397], ["B", "8g", 0.0313, 0.9131, 0.1392]], "relaxed_in": "r²SCAN", "starting_structure": "a calculated one from the Materials Project"}, "ground_state": {"method": "r²SCAN", "program": "dft", "energy_above_hull_meV_per_atom": 0, "magnetic_order": "antiferromagnetic"}, "notes_on_the_results": {"notes": ["The conductivity would be 3% higher without four-phonon scattering, and 2% lower in the relaxation-time approximation.", "Our own correction for the longest sound waves, which phono3py's mesh samples poorly, gives 11% of the conductivity.", "By the fitted force constants, the lowest optical mode at Γ is 62 cm⁻¹, moving the atoms mostly along c, with 97% of its kinetic energy on Ce; and the lowest mode of the waves that double the cell, at M, is 42 cm⁻¹, with 49% of its kinetic energy on Os and 48% on Ce. A mode can be low because its atoms are heavy, so these shares needn't show which atom is held most loosely.", "The fitted force constants give no imaginary phonon.", "Its harmonic spectrum, by frozen waves, isn't settled, since shifts of the atoms by about 0.003 Å changed the energy or the moments by more than harmonic forces allow. So its stability isn't known, and the same may have spoilt the numbers here.", "The remaining notes are on the crystal's structure and ground state.", "DFT often gives a metal weak moments that the real one lacks, so this one's may not be real."]}, "run_times": {"this_property": ["Drawing of randomly displaced supercells: 3 s on 4 vCPUs (AMD EPYC).", "r²SCAN single point, 8 runs (spin-polarised): from 8 s (108 atoms, 18 k-points) to 12 s (180 atoms, 12 k-points) on one H100 GPU, summing to 75 s.", "r²SCAN single point, 34 runs (spin-polarised): from 2.1 min (108 atoms, 18 k-points) to 17 min (180 atoms, 18 k-points) on 16 vCPUs, summing to 2.8 h.", "r²SCAN single point, 2 runs (180 atoms, 32 k-points, spin-polarised): 7.8 to 8.9 min each on 32 vCPUs (AMD EPYC).", "phono3py and FourPhonon, phonon Boltzmann transport with three-phonon scattering and randomly sampled four-phonon processes, after a fit of force constants to given forces (18 atoms, 539 three-phonon q-points): 4.0 min on 16 vCPUs (AMD EPYC).", "Together these used 55 vCPU-hours and 75 s of an H100."]}}